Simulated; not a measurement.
{"formula": "Pb3O4", "space_group": "Pbam", "property": "lattice thermal conductivity", "of": {"temperature_K": 300}, "method": {"name": "the phonons' Boltzmann equation with three-phonon, four-phonon and isotope scattering, and wave-like tunnelling between branches, on forces from r²SCAN", "program": "The DFT code, phono3py 4.13 and FourPhonon 1.3, with our own scripts for the force constants", "known_error": "In our test of r²SCAN near 300 K on 7 crystals with such strongly damped phonons, it was typically a factor of 1.4 from the measured value, and mostly too low."}, "notes": ["The conductivity is a mean over directions, for the perfect lattice as it is at 0 K, whether or not that survives to this temperature.", "The force constants were fitted to the forces in 100 randomly displaced supercells, with Born charges found by perturbation theory with r²SCAN.", "The strongest bonds set the cubic forces' share, which says little of a loosely held atom.", "The carriers' medians are weighted by the heat that each mode carries, and that of the free path needn't be the product of the other two. These medians follow whichever modes still carry the heat, so more scattering can raise them.", "The carriers' speed along a direction is only its part that way, and the figures that name no direction are of the mean.", "Branches are counted from the lowest at each wavevector.", "The phonons' mesh has 525 wavevectors, and a listed mode's share of the heat is that of all its equivalent wavevectors together. The modes nearest Γ also stand for the longer waves that the mesh misses, so their shares, and those of the lowest frequencies, depend on the mesh. The four-phonon rates are sampled at random, so the lifetime and share of a mode that is scattered mostly that way can be far off.", "Tunnelling between branches is in the conductivity, and is left out of the shares of the heat and of the medians. Tunnelling isn't calculated again for any figure in grains, with one isotope or without four-phonon scattering.", "The grains' walls are taken to scatter every phonon.", "Wavevectors q are in the reciprocal axes of the conventional cell.", "The vibrations are calculated without spin–orbit coupling, which can shift them with such heavy atoms.", "The remaining notes are on the crystal's structure and ground state.", "The gap in r²SCAN is typically 20 to 30% too narrow, by our tests."], "caution": "Some of these results are doubtful; see the notes after them.", "values": {"conductivity_W_per_m_K": 2.0, "conductivity_by_axis_W_per_m_K": {"a": 1.5, "b": 1.4, "c": 3.0}, "isotopically_pure_conductivity_W_per_m_K": 2.0, "conductivity_in_100_nm_grains_W_per_m_K": 1.6, "lattice_thermal_diffusivity_mm2_per_s": 0.93, "isochoric_heat_capacity_MJ_per_m3_K": 2.11, "heat_carriers": {"median_free_path_nm": 6.9, "median_speed_km_per_s": 1.6, "median_lifetime_ps": 4.4, "percent_of_heat_capacity_that_carries_half_the_heat": 2.6}, "heat_carriers_along_the_best_direction": {"median_speed_km_per_s": 1.7, "median_lifetime_ps": 3.6, "percent_of_heat_capacity_that_carries_half_the_heat": 2.8}, "heat_carriers_along_the_worst_direction": {"median_speed_km_per_s": 1.2, "median_lifetime_ps": 19, "percent_of_heat_capacity_that_carries_half_the_heat": 0.18}, "frequency_below_which_heat_is_carried_cm-1": {"50%": 46, "90%": 224}, "percent_of_heat_by_frequency_cm-1": {"0 to 50": 56, "50 to 100": 21, "100 to 150": 10, "150 to 200": 3, "200 to 250": 1, "250 to 300": 2, "300 to 350": 2, "350 to 400": 2, "over 400": 4}, "percent_of_heat_by_branch": {"1": 21, "2": 16, "3": 13, "4": 4, "5": 6, "6": 3, "7 to 42": 37}, "modes_that_carry_the_most_heat": [{"branch": 2, "at": "q = (0, 0, 1/15)", "equivalent_wavevectors": 2, "frequency_cm-1": 10, "speed_km_per_s": 1.7, "lifetime_ps": 160, "percent_of_heat": 3.3}, {"branch": 3, "at": "q = (0, 1/5, 0)", "equivalent_wavevectors": 2, "frequency_cm-1": 21, "speed_km_per_s": 3.0, "lifetime_ps": 46, "percent_of_heat": 3.1}, {"branch": 1, "at": "q = (1/7, 0, 0)", "equivalent_wavevectors": 2, "frequency_cm-1": 8, "speed_km_per_s": 1.1, "lifetime_ps": 310, "percent_of_heat": 2.9}, {"branch": 1, "at": "q = (0, 1/5, 0)", "equivalent_wavevectors": 2, "frequency_cm-1": 9, "speed_km_per_s": 1.4, "lifetime_ps": 160, "percent_of_heat": 2.3}, {"branch": 1, "at": "q = (1/7, 1/5, 0)", "equivalent_wavevectors": 4, "frequency_cm-1": 12, "speed_km_per_s": 1.2, "lifetime_ps": 110, "percent_of_heat": 2.0}, {"branch": 2, "at": "q = (1/7, 1/5, 1/15)", "equivalent_wavevectors": 8, "frequency_cm-1": 21, "speed_km_per_s": 1.8, "lifetime_ps": 20, "percent_of_heat": 1.5}, {"branch": 3, "at": "q = (1/7, 1/5, 0)", "equivalent_wavevectors": 4, "frequency_cm-1": 25, "speed_km_per_s": 2.5, "lifetime_ps": 18, "percent_of_heat": 1.4}, {"branch": 1, "at": "q = (1/7, 0, 1/15)", "equivalent_wavevectors": 4, "frequency_cm-1": 14, "speed_km_per_s": 1.5, "lifetime_ps": 46, "percent_of_heat": 1.3}], "heat_capacity_weighted_anharmonic_linewidth_percent_of_frequency": 6.2, "cubic_forces_at_classical_thermal_displacements_percent_of_harmonic": 17, "four_phonon_percent_of_heat_carrying_phonons_scattering": 17, "tunnelling_percent_of_conductivity": 15}, "structure": {"cell": {"a": 6.951, "b": 9.947, "c": 3.449}, "sites": [["Pb", "2a", 0, 0, 0], ["Pb", "4h", 0.0069, 0.3099, 0.5], ["O", "4g", 0.1494, 0.1907, 0], ["O", "4h", 0.1561, 0.9078, 0.5]], "relaxed_in": "r²SCAN", "starting_structure": "a calculated one from the Materials Project"}, "ground_state": {"method": "r²SCAN", "program": "dft", "energy_above_hull_meV_per_atom": 35, "magnetic_order": "none"}, "notes_on_the_results": {"notes": ["The conductivity would be 25% higher without four-phonon scattering, and 2% lower in the relaxation-time approximation.", "Our own correction for the longest sound waves, which phono3py's mesh samples poorly, gives 9% of the conductivity.", "At 300 K its phonons are strongly damped. Heat then also shifts their frequencies, which is left out, and can change the value by a third or more.", "In its harmonic spectrum, by frozen waves, a mode at Γ or on the zone's boundary is too soft, beside the calculation's noise, to be sure of its frequency or that it's real.", "The remaining notes are on the crystal's structure and ground state.", "The crystal lies 35 meV per atom above another structure of this formula, a measured one (COD 9012124) in space group P4_2/mbc."]}, "run_times": {"this_property": ["Drawing of randomly displaced supercells: 2 s on 4 vCPUs (Intel Xeon).", "r²SCAN single point, 104 runs: from 7 s (56 atoms, 5 k-points) to 46 s (70 atoms, 24 k-points) on 16 vCPUs (AMD EPYC), summing to 28 min.", "r²SCAN DFPT permittivity and Born charges with their ground state (14 atoms, 60 k-points, further k-points of its own for the field's response): 24 s on 16 vCPUs (AMD EPYC).", "phono3py and FourPhonon, phonon Boltzmann transport with three-phonon scattering and randomly sampled four-phonon processes, after a fit of force constants to given forces (14 atoms, 525 three-phonon q-points): 3.8 min on 16 vCPUs (AMD EPYC).", "Together these used 8.5 vCPU-hours."]}}